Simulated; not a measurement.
{"property": "binding energies and charge levels of a defect pair", "host": "silicon", "formula": "Si", "space_group": "Fd-3m", "defect": "As on a site of Si next to C on a site of Si", "symbol": "As_Si–C_Si", "method": "The defects' values and the gaps are calculated by DFT, and not measured. The main ones are the hybrid HSE06's, with r²SCAN's beside them where those were obtained. The program is the DFT code, a plane-wave PAW code, at 420 eV, with one mean-value k-point in each supercell. In every functional the cell is held at r²SCAN's lattice, and the host's sites and the distances between them are r²SCAN's. At each charge r²SCAN relaxed many starts in the small cell (sites, bonds made or broken, spins and random moves), and the best of those in the main cell. HSE06 then relaxed the best few at the charges that might be stable, with further starts where a carrier might settle on one atom. In the main cell the lowest states' energies add r²SCAN's change from that k-point to a 2×2×2 mesh. Charged cells have Kumagai and Oba's correction (Phys. Rev. B 89, 195205), by our own code, with the static permittivity. Band edges are the perfect crystal's in the same functional, a hybrid's from a coarse mesh plus r²SCAN's change to a fine one, and they aren't shifted to the measured gap. As a check of the size, r²SCAN's lowest structures were relaxed again in the large cell. There is no spin–orbit coupling, dispersion term or vibrational energy. Each run's spin is collinear and fixed. Open shells with no net spin were tried only on dangling bonds in a covalent crystal, or where some moments had turned over by themselves. Holes on separate anions were mostly tried only with parallel spins, so their net spin is undecided.", "known_error": "Against 60 measured levels of pairs, most of them in Si and none a deep one in an oxide, this method's HSE06 missed by 0.09 eV on average and by at most 0.42, so close levels or spins may be in the wrong order, and 14 of the 60 came out metastable or at or beyond a band's edge. Against 18 measured binding energies HSE06 missed by 0.21 eV on average and by at most 0.74, nearly always binding too strongly. Other functionals' values weren't checked against measurements. Levels in wide-gap oxides and nitrides are probably less sure, since they move with the share of exact exchange. The large cell moved about 95% of r²SCAN's levels and bindings by 0.09 eV or less, though it tends to move a layered host's further. Searching 61 defects again, with three times the random moves, found a lower state in HSE06 for 5 of them, by 0.2 to 0.5 eV, and at 7 of 183 stable charges.", "definitions": "The two parts are nearest neighbours of their kinds of site, and an interstitial lies beside its partner or on an atom beside it. A binding energy is the separate parts' energy less the pair's, so it's positive where they attract. At a fixed charge the parts share it in the cheapest way that their counted states allow, which may leave a hole (h⁺) or an electron (e⁻) to the crystal. At a given Fermi level each has its own stable charge, and electrons come and go at that level. A neutral defect is the lowest of its neutral state and its charged ones with their carriers given to the crystal, at the band's edge or self-trapped. Each charge has the lowest sites, shape and spin that were found for it, so a level may join states on unlike sites. Levels are thermodynamic. Stable charges, structures and unlabelled values are HSE06's. A level at or just beyond an edge is of a localised state, and may lie inside the real gap, above all where HSE06's is too narrow. Another functional's values are for the same charges, from its own valence band, and may lie outside its own gap. They're left out where no such state was obtained in it, or its lowest isn't counted. A state isn't counted if a carrier has over 30% of its weight spread on the far half of the atoms, so shallow, hydrogen-like levels are missing, and such a donor or acceptor shows as charged across the gap. Nor is one in which the host breaks down at an extreme charge, by joining its anions with more holes than the parts bring or by further atoms leaving their sites, though most that have a milder charge's shape do count, as do most pairs with v_O at +2. Such states weren't searched in full. A state's energy is its cell's less the perfect cell's, with its electrons exchanged at the valence band's top and no reservoir for its atoms. Its nearest atoms are in Å from its middle. An atom's moment is the spin in its share of the cell, which can be a neighbour's dangling bond's. A small v is a vacancy.", "notes_with_values_in_HSE06_unless_they_name_another_method": [], "band_gap_eV": {"HSE06": 1.14, "r2SCAN": 0.77}, "binding_energies": {"at_fixed_charge": [{"reaction": "As_Si(+1) + C_Si(0) → As_Si–C_Si(+1)", "binding_eV": {"HSE06": -0.57, "r2SCAN": -0.55, "r2SCAN_in_the_large_cell": -0.56}}, {"reaction": "As_Si(+1) + C_Si(0) + e⁻ → As_Si–C_Si(0)", "binding_eV": {"HSE06": -0.08}}, {"reaction": "As_Si(+1) + C_Si(0) + 2 e⁻ → As_Si–C_Si(-1)", "binding_eV": {"HSE06": 0.15}}], "by_fermi_level_in_HSE06": [{"fermi_level": "the valence band's top", "reaction": "As_Si(+1) + C_Si(0) → As_Si–C_Si(+1)", "binding_eV": {"HSE06": -0.57}}, {"fermi_level": "mid-gap", "reaction": "As_Si(+1) + C_Si(0) → As_Si–C_Si(+1)", "binding_eV": {"HSE06": -0.57}}, {"fermi_level": "the conduction band's bottom", "reaction": "As_Si(+1) + C_Si(0) + 2 e⁻ → As_Si–C_Si(-1)", "binding_eV": {"HSE06": 0.15}}], "between_neutral_defects_in_HSE06": {"binding_eV": {"HSE06": -0.08}, "with_their_carriers_in_the_crystal": ["As_Si(+1)"]}, "further_apart_in_r2SCAN": {"charge": 1, "about": "Some pairings beyond nearest neighbours, on the nearest pair's kinds of site, each relaxed once at its spin, with no search. A negative energy means that it's bound more strongly.", "pairings": [{"sites_apart_Å": 3.85, "energy_above_the_nearest_pair_eV": {"r2SCAN": -0.58}}, {"sites_apart_Å": 4.52, "energy_above_the_nearest_pair_eV": {"r2SCAN": -0.58}}, {"sites_apart_Å": 5.45, "energy_above_the_nearest_pair_eV": {"r2SCAN": -0.58}}]}}, "stable_charges_in_HSE06": [1, 0, -1], "charge_transition_levels": [{"transition": "(+1/0)", "above_valence_band_eV": {"HSE06": 0.66, "r2SCAN": 0.3, "r2SCAN_in_the_large_cell": 0.3}, "below_conduction_band_in_HSE06_eV": 0.48}, {"transition": "(0/-1)", "above_valence_band_eV": {"HSE06": 0.9, "r2SCAN": 0.65, "r2SCAN_in_the_large_cell": 0.63}, "below_conduction_band_in_HSE06_eV": 0.24}], "parts_alone": {"As_Si": {"stable_charges_in_HSE06": [1], "charge_transition_levels": []}, "C_Si": {"stable_charges_in_HSE06": [0], "charge_transition_levels": []}}, "states": [{"method": "HSE06, with r²SCAN's change to the finer mesh in its energy", "charge": 1, "stable_for_fermi_levels_eV": [0.0, 0.66], "net_spin_μB": 0, "structure": "One As lies on a 4-fold site of Si, with 1 C at 2.12 Å and 3 Si at 2.47 Å. One C lies on a 4-fold site of Si, with 3 Si at 2.02 Å and 1 As at 2.12 Å. Those two atoms are 2.12 Å apart.", "energy_eV": {"HSE06": -3833.95}, "of_which_Kumagai_Oba_correction_eV": 0.101, "nearest_atoms": ["As 0.61 0.61 -0.61", "C -0.61 -0.61 0.61", "Si 0.58 -1.76 1.76", "Si -1.76 0.58 1.76", "Si -1.76 -1.76 -0.58", "Si -0.63 2.12 -2.12", "Si 2.12 -0.63 -2.12", "Si 2.12 2.12 0.63"]}, {"method": "HSE06, with r²SCAN's change to the finer mesh in its energy", "charge": 0, "stable_for_fermi_levels_eV": [0.66, 0.9], "net_spin_μB": 1, "structure": "One As lies on a 4-fold site of Si, with 3 Si at 2.39 to 2.40 Å and 1 C at 2.83 Å. One C lies 0.56 Å from a 4-fold site of Si, with 3 Si at 1.92 Å. Those two atoms are 2.83 Å apart. Its largest moments, in μB, are 0.53 on C and 0.10 on As.", "energy_eV": {"HSE06": -3833.289}, "of_which_Kumagai_Oba_correction_eV": 0, "nearest_atoms": ["As -0.81 0.82 0.81", "C 0.81 -0.82 -0.81", "Si 1.74 -1.74 0.59", "Si -0.59 -1.74 -1.74", "Si 1.74 0.59 -1.74", "Si -2.26 2.26 -0.44", "Si 0.44 2.26 2.26", "Si -2.25 -0.45 2.25"]}, {"method": "HSE06, with r²SCAN's change to the finer mesh in its energy", "charge": -1, "stable_for_fermi_levels_eV": [0.9, 1.14], "net_spin_μB": 0, "structure": "One As lies on a 4-fold site of Si, with 3 Si at 2.38 to 2.39 Å and 1 C at 3.03 Å. One C lies 0.72 Å from a 4-fold site of Si, with 3 Si at 1.86 to 1.87 Å. Those two atoms are 3.03 Å apart.", "energy_eV": {"HSE06": -3832.385}, "of_which_Kumagai_Oba_correction_eV": 0.104, "nearest_atoms": ["As -0.87 0.88 0.87", "C 0.87 -0.88 -0.87", "Si 1.71 -1.71 0.57", "Si -0.57 -1.71 -1.71", "Si 1.70 0.56 -1.70", "Si -2.31 2.31 -0.38", "Si 0.38 2.31 2.31", "Si -2.30 -0.39 2.30", "Si 0.48 -3.19 -3.19", "Si 3.19 -3.19 -0.48"]}], "search": {"charges_tried": [-3, -2, -1, 0, 1, 2, 3], "r2SCAN_relaxations_in_the_small_cell": 283, "r2SCAN_relaxations_in_the_main_cell": 15, "HSE06_relaxations": 5}, "host_crystal": {"lattice": "relaxed in r²SCAN", "primitive_cell_Å": ["0.0000 2.7221 -2.7221", "-2.7221 -2.7221 0.0000", "0.0000 2.7221 2.7221"], "atoms_Å": ["Si -2.0415 0.6805 -2.0416", "Si -0.6805 2.0416 2.0416"], "static_permittivity_in_r2SCAN_xx_yy_zz": [11.7, 11.7, 11.7], "supercells": {"small": {"atoms": 64, "nearest_image_Å": 10.9}, "main": {"atoms": 216, "nearest_image_Å": 16.3, "matrix": [[-3, -6, -3], [-3, 0, 3], [-3, 0, -3]], "k_point": [0.23, -0.23, -0.25]}, "large": {"atoms": 512, "nearest_image_Å": 21.8}}}, "run_times": ["search of many r²SCAN relaxations, four at a time, in the small cell, 10 runs (64 atoms): 505 to 764 s each on 16 vCPUs (AMD EPYC).", "r²SCAN relaxation, in the main cell, 19 runs: 70 to 489 s each on 8 vCPUs (AMD EPYC).", "HSE06 band edges, in the primitive cell (2 atoms): 7 s on 32 vCPUs (AMD EPYC).", "r²SCAN band edges, in the primitive cell, 2 runs (2 atoms): 6 to 14 s each on 32 vCPUs (AMD EPYC).", "HSE06 relaxation, in the main cell, 6 runs: 7 to 17 s each on one H100.", "r²SCAN single point, in the main cell on 2×2×2 k-points, 10 runs: 87 to 247 s each on 16 vCPUs (AMD EPYC).", "r²SCAN single point, in the main cell, 3 runs: 60 to 122 s each on 8 vCPUs (AMD EPYC).", "r²SCAN relaxation, in the large cell: 113 s on 32 vCPUs (AMD EPYC).", "r²SCAN relaxation, in the large cell, 3 runs: 9 to 17 s each on one H100."]}